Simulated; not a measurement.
{"formula": "Cs2Ga2O(BO3)2", "space_group": "P2_1/c", "property": "electric field gradients and quadrupole couplings", "method": {"name": "r²SCAN", "program": "dft", "known_error": "In our tests on 74 crystals, 83 quadrupole couplings of various elements lay typically 10% from the measured ones, and within 25% four times in five, though small ones can be far off."}, "notes": ["The gradients are for atoms at rest. Vzz is the tensor's principal value of largest size. A coupling is the size of eQVzz/h, for the isotope's tabulated quadrupole moment Q (Stone, IAEA, INDC(NDS)-0833, 2021). A site's number counts its element's sites in the structure's order.", "The remaining notes are on the crystal's structure and ground state.", "The gap in r²SCAN is typically 20 to 30% too narrow, by our tests."], "caution": "Some of these results are doubtful; see the notes after them.", "structure": {"cell": {"a": 8.83, "b": 8.082, "c": 12.222, "beta": 103.58}, "sites": [["Cs", "4e", 0.0348, 0.1218, 0.1312], ["Cs", "4e", 0.4269, 0.6183, 0.846], ["Ga", "4e", 0.1864, 0.5605, 0.1308], ["Ga", "4e", 0.339, 0.1099, 0.8885], ["B", "4e", 0.1466, 0.1122, 0.4234], ["B", "4e", 0.332, 0.6475, 0.5641], ["O", "4e", 0.0204, 0.013, 0.3783], ["O", "4e", 0.1835, 0.2348, 0.3567], ["O", "4e", 0.203, 0.7223, 0.5876], ["O", "4e", 0.2412, 0.0833, 0.5283], ["O", "4e", 0.3112, 0.0068, 0.0164], ["O", "4e", 0.3114, 0.532, 0.2703], ["O", "4e", 0.4749, 0.7242, 0.5925]], "relaxed_in": "r²SCAN", "starting_structure": "a measured one from the Crystallography Open Database"}, "values": {"sites": {"Cs1": {"Vzz_1e21_V_per_m2": -6.11, "asymmetry": 0.66, "isotope": "133Cs", "quadrupole_coupling_size_MHz": 0.507, "highest_NQR_line_MHz": 0.104}, "Cs2": {"Vzz_1e21_V_per_m2": -7.36, "asymmetry": 0.47, "isotope": "133Cs", "quadrupole_coupling_size_MHz": 0.61, "highest_NQR_line_MHz": 0.128}, "Ga1": {"Vzz_1e21_V_per_m2": -3.42, "asymmetry": 0.46, "Vzz_axis": "at 14° to its shortest bond (to O)", "isotope": "69Ga", "quadrupole_coupling_size_MHz": 14.2, "highest_NQR_line_MHz": 7.33}, "Ga2": {"Vzz_1e21_V_per_m2": -2.24, "asymmetry": 0.79, "Vzz_axis": "towards a neighbouring O", "isotope": "69Ga", "quadrupole_coupling_size_MHz": 9.26, "highest_NQR_line_MHz": 5.08}, "B1": {"Vzz_1e21_V_per_m2": 2.65, "asymmetry": 0.02, "isotope": "11B", "quadrupole_coupling_size_MHz": 2.6, "highest_NQR_line_MHz": 1.3}, "B2": {"Vzz_1e21_V_per_m2": 2.59, "asymmetry": 0.02, "isotope": "11B", "quadrupole_coupling_size_MHz": 2.54, "highest_NQR_line_MHz": 1.27}, "O1": {"Vzz_1e21_V_per_m2": -9.44, "asymmetry": 0.82, "isotope": "17O", "quadrupole_coupling_size_MHz": 5.85, "highest_NQR_line_MHz": 1.59}, "O2": {"Vzz_1e21_V_per_m2": 7.44, "asymmetry": 0.5, "isotope": "17O", "quadrupole_coupling_size_MHz": 4.61, "highest_NQR_line_MHz": 1.32}, "O3": {"Vzz_1e21_V_per_m2": 7.51, "asymmetry": 0.49, "isotope": "17O", "quadrupole_coupling_size_MHz": 4.65, "highest_NQR_line_MHz": 1.34}, "O4": {"Vzz_1e21_V_per_m2": 7.26, "asymmetry": 0.38, "isotope": "17O", "quadrupole_coupling_size_MHz": 4.49, "highest_NQR_line_MHz": 1.31}, "O5": {"Vzz_1e21_V_per_m2": 8.65, "asymmetry": 0.87, "isotope": "17O", "quadrupole_coupling_size_MHz": 5.35, "highest_NQR_line_MHz": 1.45}, "O6": {"Vzz_1e21_V_per_m2": 9.72, "asymmetry": 0.22, "isotope": "17O", "quadrupole_coupling_size_MHz": 6.01, "highest_NQR_line_MHz": 1.79}, "O7": {"Vzz_1e21_V_per_m2": 7.24, "asymmetry": 0.48, "isotope": "17O", "quadrupole_coupling_size_MHz": 4.48, "highest_NQR_line_MHz": 1.29}}}, "ground_state": {"method": "r²SCAN", "program": "dft", "energy_above_hull_meV_per_atom": 0, "magnetic_order": "none"}, "notes_on_the_results": {"notes": ["By Löwdin's projections, Ga1's p orbital along the axis of Vzz holds 0.41 electrons, and the two across it 0.41 each on average; Ga2's p orbital along the axis of Vzz holds 0.41 electrons, and the two across it 0.41 each on average. These counts move charge from anions to cations, so they compare only between sites with like neighbours, and to about 0.03 electron. In our tests an imbalance of under 0.2 electron followed the gradient poorly.", "Where the asymmetry is near 1, Vzz's sign and axis say little."]}, "run_times": {"this_property": ["r²SCAN single point with electric field gradients (52 atoms, 48 k-points): 30 s on 16 vCPUs (AMD EPYC).", "r²SCAN single point (52 atoms, 48 k-points): 47 s on 16 vCPUs (AMD EPYC).", "Together these used 21 vCPU-minutes."]}}